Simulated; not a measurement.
{"formula": "SrMn3O(PO4)3", "space_group": "P2_1/m", "property": "Bader charges", "method": {"name": "r²SCAN+U (U = 1.7 eV on Mn), with Bader's analysis of the density", "program": "our DFT code", "known_error": "In our tests on over 100 crystals, our DFT code's and VASP's mean charges of an element differed by 0.01 e in the median, and by about 0.3 e at most, in perchlorates, where our DFT code's match a calculation with all the electrons."}, "notes": ["Sites are numbered by element in the order of the structure's list, and are given only where an element's atoms differ by 0.05 e or more.", "A Bader charge is not an oxidation state: in a salt it's usually smaller, and in an alloy it also counts how the atoms share the space.", "Our own script averages the atoms' charges, and gives any maximum of the density on a bond between two like atoms of a non-metal or metalloid to those atoms.", "The remaining notes are on the crystal's structure and ground state.", "In our tests on oxides, the gap in r²SCAN with a U missed measured ones by 0.5 eV on average, and was about as often too wide as too narrow.", "r²SCAN+U can choose the wrong magnetic order, or give one to a crystal that really has none."], "structure": {"cell": {"a": 7.44, "b": 6.25, "c": 10.416, "beta": 97.62}, "sites": [["Sr", "2e", 0.3401, 0.25, 0.8025], ["Mn", "2a", 0, 0, 0], ["Mn", "2e", 0.3182, 0.25, 0.2171], ["Mn", "2e", 0.7718, 0.25, 0.4293], ["P", "2e", 0.223, 0.25, 0.485], ["P", "2e", 0.6772, 0.25, 0.1068], ["P", "2e", 0.7745, 0.25, 0.7499], ["O", "2e", 0.0453, 0.25, 0.396], ["O", "2e", 0.1074, 0.25, 0.0884], ["O", "2e", 0.3826, 0.25, 0.404], ["O", "2e", 0.4841, 0.25, 0.0409], ["O", "2e", 0.6551, 0.25, 0.253], ["O", "2e", 0.8188, 0.25, 0.6118], ["O", "2e", 0.9507, 0.25, 0.844], ["O", "4f", 0.218, 0.5491, 0.9233], ["O", "4f", 0.2465, 0.058, 0.5815], ["O", "4f", 0.345, 0.5571, 0.2212]], "relaxed_in": "r²SCAN+U (U = 1.7 eV on Mn)", "starting_structure": "a guess, made by putting other elements into a known structure and scaling its cell"}, "values": {"mean_charges_e": {"Sr": 1.71, "Mn": 1.93, "P": 3.88, "O": -1.47}, "charges_of_unlike_sites_e": {"Mn1": 1.9, "Mn2": 1.91, "Mn3": 1.96, "O1": -1.54, "O2": -1.15, "O3": -1.46, "O4": -1.54, "O5": -1.49, "O6": -1.49, "O7": -1.55, "O8": -1.51, "O9": -1.47, "O10": -1.49}, "mean_basin_volumes_Å3": {"Sr": 16.6, "Mn": 8.4, "P": 2.8, "O": 14.6}}, "ground_state": {"method": "r²SCAN+U", "program": "our DFT code", "energy_above_hull_meV_per_atom": 5, "magnetic_order": "antiferromagnetic"}, "run_times": {"this_property": ["Our DFT code, r²SCAN+U single point with Bader charges (80 atoms, 40 k-points, spin-polarised): 2.5 min on 16 vCPUs (AMD EPYC)."]}}